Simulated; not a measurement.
{"series": "A molecule breaks one of a surface atom's bonds (the etchant: HF; the proton's relay: HF; the atom's end groups: Cl; the atom's bonds to the solid: 3; the kind of bond: an end group's)", "what_changes": "the surface and its site", "about": "These values are gathered from the members' own records, and the series may have further members that aren't given here. A pair of members is compared in the methods that have both. The methods disagree on it if two put it in opposite orders, each by more than any stated margin, and it's otherwise too close to tell if one is within that margin. Signs are counted likewise. A percentage is null where the mean size is within the margin. Agreement between methods doesn't show that they're right.", "quantities": [{"quantity": "the barrier from the lowest earlier minimum on the surface to the saddle, in eV", "methods_and_checks": ["Plane-wave PAW DFT on slabs in VASP 6.6.1, with no zero-point terms. A learned potential proposed the structures, r²SCAN+rVV10 converged them, and any other method is a single point on those. Where 17 saddles from the same search were set against experiments, mostly for small molecules on silicon and metals, r²SCAN+rVV10's energy from the gas was off by 0.38 eV on average (70% of their mean size), and too low in 16. Against seven measured activation energies of eliminations from silanes, halodisilanes and germanes in the gas, r²SCAN+rVV10 with zero-point terms was off by 0.18 eV on average (8%), and missed our mark on the changes between like reactions (0.28 eV off, or about 100% of their mean size). On those molecules ωB97M-V (7%) and CCSD(T) (5%) met our marks. The highest step of one atom's removal didn't predict the measured activation energies of eight whole etches of Si and SiO₂, and missed our mark. Three of those, all by halogens or their atoms, had a stage for which no path to a stable product was found, and the other five were off by 0.8 eV on average (about 80%). These checks, and any counts of repeated searches, are from calculations in our DFT code, another code. The quickest 26 of 28 steps that were searched afresh in both codes had the same sort of outcome, though in one a search found only a part of the path. Their r²SCAN+rVV10 barriers and other energies differed by a mean 0.018 eV (under 2%), and by at most 0.05 eV but for two reaction energies (0.13 and 0.28 eV), whose searches probably found different products. The other 2 weren't compared. RPBE has no dispersion term, so can put a state that dispersion binds, as it does a large adsorbed molecule, far too high. The methods' agreement is therefore also counted without it. A value “on a cluster” is a hybrid's on the slab, corrected to the named method on a cluster that is cut from it, and so isn't independent of that hybrid's."], "members": [{"member": "α-cristobalite SiO₂(101) with 4.9 Cl per nm²; site 1; (*O)₃SiCl; bond to Cl", "r²SCAN+rVV10": 1.12, "CCSD(T) on a cluster": 1.38, "HSE06-D3(BJ)": 1.2, "rev-vdW-DF2": 1.05, "RPBE": 1.18, "ωB97M-V on a cluster": 1.22}, {"member": "β-Si₃N₄(0001) with 6.0 Cl and 6.0 NH per nm²; site 1; (*N)₂(*NH)SiCl; bond to Cl", "note": "Its own record lists a doubt.", "r²SCAN+rVV10": 1.56, "CCSD(T) on a cluster": 1.95, "HSE06-D3(BJ)": 1.78, "rev-vdW-DF2": 1.5, "RPBE": 1.97, "ωB97M-V on a cluster": 1.8}], "agreement": {"margin": 0.03, "all methods but CCSD(T) on a cluster and RPBE and ωB97M-V on a cluster": {"on_each_member's_sign": {"agree": 2, "disagree": 0}, "on_each_pair's_order": {"agree": 1, "disagree": 0}}, "all methods": {"on_each_member's_sign": {"agree": 2, "disagree": 0}, "on_each_pair's_order": {"agree": 1, "disagree": 0}}, "HSE06-D3(BJ) against r²SCAN+rVV10": {"on_each_member's_sign": {"agree": 2, "disagree": 0}, "on_each_pair's_order": {"agree": 1, "disagree": 0}, "mean_difference": 0.15, "mean_absolute_difference_as_percent_of_the_mean_size": 11.2, "mean_absolute_difference_in_changes_between_members_as_percent_of_their_mean_size": 31.8}, "rev-vdW-DF2 against r²SCAN+rVV10": {"on_each_member's_sign": {"agree": 2, "disagree": 0}, "on_each_pair's_order": {"agree": 1, "disagree": 0}, "mean_difference": -0.065, "mean_absolute_difference_as_percent_of_the_mean_size": 4.9, "mean_absolute_difference_in_changes_between_members_as_percent_of_their_mean_size": 2.3}, "CCSD(T) on a cluster against r²SCAN+rVV10": {"on_each_member's_sign": {"agree": 2, "disagree": 0}, "on_each_pair's_order": {"agree": 1, "disagree": 0}, "mean_difference": 0.325, "mean_absolute_difference_as_percent_of_the_mean_size": 24.3, "mean_absolute_difference_in_changes_between_members_as_percent_of_their_mean_size": 29.5}, "RPBE against r²SCAN+rVV10": {"on_each_member's_sign": {"agree": 2, "disagree": 0}, "on_each_pair's_order": {"agree": 1, "disagree": 0}, "mean_difference": 0.235, "mean_absolute_difference_as_percent_of_the_mean_size": 17.5, "mean_absolute_difference_in_changes_between_members_as_percent_of_their_mean_size": 79.5}, "ωB97M-V on a cluster against r²SCAN+rVV10": {"on_each_member's_sign": {"agree": 2, "disagree": 0}, "on_each_pair's_order": {"agree": 1, "disagree": 0}, "mean_difference": 0.17, "mean_absolute_difference_as_percent_of_the_mean_size": 12.7, "mean_absolute_difference_in_changes_between_members_as_percent_of_their_mean_size": 31.8}}}, {"quantity": "the largest rise on the whole way from the reactants to the products, any desorption included, in eV", "methods_and_checks": ["Plane-wave PAW DFT on slabs in VASP 6.6.1, with no zero-point terms. A learned potential proposed the structures, r²SCAN+rVV10 converged them, and any other method is a single point on those. Where 17 saddles from the same search were set against experiments, mostly for small molecules on silicon and metals, r²SCAN+rVV10's energy from the gas was off by 0.38 eV on average (70% of their mean size), and too low in 16. Against seven measured activation energies of eliminations from silanes, halodisilanes and germanes in the gas, r²SCAN+rVV10 with zero-point terms was off by 0.18 eV on average (8%), and missed our mark on the changes between like reactions (0.28 eV off, or about 100% of their mean size). On those molecules ωB97M-V (7%) and CCSD(T) (5%) met our marks. The highest step of one atom's removal didn't predict the measured activation energies of eight whole etches of Si and SiO₂, and missed our mark. Three of those, all by halogens or their atoms, had a stage for which no path to a stable product was found, and the other five were off by 0.8 eV on average (about 80%). These checks, and any counts of repeated searches, are from calculations in our DFT code, another code. The quickest 26 of 28 steps that were searched afresh in both codes had the same sort of outcome, though in one a search found only a part of the path. Their r²SCAN+rVV10 barriers and other energies differed by a mean 0.018 eV (under 2%), and by at most 0.05 eV but for two reaction energies (0.13 and 0.28 eV), whose searches probably found different products. The other 2 weren't compared. RPBE has no dispersion term, so can put a state that dispersion binds, as it does a large adsorbed molecule, far too high. The methods' agreement is therefore also counted without it. A value “on a cluster” is a hybrid's on the slab, corrected to the named method on a cluster that is cut from it, and so isn't independent of that hybrid's."], "members": [{"member": "α-cristobalite SiO₂(101) with 4.9 Cl per nm²; site 1; (*O)₃SiCl; bond to Cl", "r²SCAN+rVV10": 1.12, "CCSD(T) on a cluster": 1.38, "HSE06-D3(BJ)": 1.2, "rev-vdW-DF2": 1.05, "RPBE": 1.18, "ωB97M-V on a cluster": 1.22}, {"member": "β-Si₃N₄(0001) with 6.0 Cl and 6.0 NH per nm²; site 1; (*N)₂(*NH)SiCl; bond to Cl", "note": "Its own record lists a doubt.", "r²SCAN+rVV10": 1.56, "CCSD(T) on a cluster": 1.95, "HSE06-D3(BJ)": 1.78, "rev-vdW-DF2": 1.5, "RPBE": 1.97, "ωB97M-V on a cluster": 1.8}], "agreement": {"margin": 0.03, "all methods but CCSD(T) on a cluster and RPBE and ωB97M-V on a cluster": {"on_each_member's_sign": {"agree": 2, "disagree": 0}, "on_each_pair's_order": {"agree": 1, "disagree": 0}}, "all methods": {"on_each_member's_sign": {"agree": 2, "disagree": 0}, "on_each_pair's_order": {"agree": 1, "disagree": 0}}, "HSE06-D3(BJ) against r²SCAN+rVV10": {"on_each_member's_sign": {"agree": 2, "disagree": 0}, "on_each_pair's_order": {"agree": 1, "disagree": 0}, "mean_difference": 0.15, "mean_absolute_difference_as_percent_of_the_mean_size": 11.2, "mean_absolute_difference_in_changes_between_members_as_percent_of_their_mean_size": 31.8}, "rev-vdW-DF2 against r²SCAN+rVV10": {"on_each_member's_sign": {"agree": 2, "disagree": 0}, "on_each_pair's_order": {"agree": 1, "disagree": 0}, "mean_difference": -0.065, "mean_absolute_difference_as_percent_of_the_mean_size": 4.9, "mean_absolute_difference_in_changes_between_members_as_percent_of_their_mean_size": 2.3}, "CCSD(T) on a cluster against r²SCAN+rVV10": {"on_each_member's_sign": {"agree": 2, "disagree": 0}, "on_each_pair's_order": {"agree": 1, "disagree": 0}, "mean_difference": 0.325, "mean_absolute_difference_as_percent_of_the_mean_size": 24.3, "mean_absolute_difference_in_changes_between_members_as_percent_of_their_mean_size": 29.5}, "RPBE against r²SCAN+rVV10": {"on_each_member's_sign": {"agree": 2, "disagree": 0}, "on_each_pair's_order": {"agree": 1, "disagree": 0}, "mean_difference": 0.235, "mean_absolute_difference_as_percent_of_the_mean_size": 17.5, "mean_absolute_difference_in_changes_between_members_as_percent_of_their_mean_size": 79.5}, "ωB97M-V on a cluster against r²SCAN+rVV10": {"on_each_member's_sign": {"agree": 2, "disagree": 0}, "on_each_pair's_order": {"agree": 1, "disagree": 0}, "mean_difference": 0.17, "mean_absolute_difference_as_percent_of_the_mean_size": 12.7, "mean_absolute_difference_in_changes_between_members_as_percent_of_their_mean_size": 31.8}}}, {"quantity": "the saddle's energy from the gas, in eV", "methods_and_checks": ["Plane-wave PAW DFT on slabs in VASP 6.6.1, with no zero-point terms. A learned potential proposed the structures, r²SCAN+rVV10 converged them, and any other method is a single point on those. Where 17 saddles from the same search were set against experiments, mostly for small molecules on silicon and metals, r²SCAN+rVV10's energy from the gas was off by 0.38 eV on average (70% of their mean size), and too low in 16. Against seven measured activation energies of eliminations from silanes, halodisilanes and germanes in the gas, r²SCAN+rVV10 with zero-point terms was off by 0.18 eV on average (8%), and missed our mark on the changes between like reactions (0.28 eV off, or about 100% of their mean size). On those molecules ωB97M-V (7%) and CCSD(T) (5%) met our marks. The highest step of one atom's removal didn't predict the measured activation energies of eight whole etches of Si and SiO₂, and missed our mark. Three of those, all by halogens or their atoms, had a stage for which no path to a stable product was found, and the other five were off by 0.8 eV on average (about 80%). These checks, and any counts of repeated searches, are from calculations in our DFT code, another code. The quickest 26 of 28 steps that were searched afresh in both codes had the same sort of outcome, though in one a search found only a part of the path. Their r²SCAN+rVV10 barriers and other energies differed by a mean 0.018 eV (under 2%), and by at most 0.05 eV but for two reaction energies (0.13 and 0.28 eV), whose searches probably found different products. The other 2 weren't compared. RPBE has no dispersion term, so can put a state that dispersion binds, as it does a large adsorbed molecule, far too high. The methods' agreement is therefore also counted without it. A value “on a cluster” is a hybrid's on the slab, corrected to the named method on a cluster that is cut from it, and so isn't independent of that hybrid's."], "members": [{"member": "α-cristobalite SiO₂(101) with 4.9 Cl per nm²; site 1; (*O)₃SiCl; bond to Cl", "r²SCAN+rVV10": 0.45, "CCSD(T) on a cluster": 0.95, "HSE06-D3(BJ)": 0.7, "rev-vdW-DF2": 0.5, "RPBE": 1.18, "ωB97M-V on a cluster": 0.74}, {"member": "β-Si₃N₄(0001) with 6.0 Cl and 6.0 NH per nm²; site 1; (*N)₂(*NH)SiCl; bond to Cl", "note": "Its own record lists a doubt.", "r²SCAN+rVV10": 0.95, "CCSD(T) on a cluster": 1.47, "HSE06-D3(BJ)": 1.26, "rev-vdW-DF2": 0.98, "RPBE": 1.82, "ωB97M-V on a cluster": 1.28}], "agreement": {"margin": 0.03, "all methods but CCSD(T) on a cluster and RPBE and ωB97M-V on a cluster": {"on_each_member's_sign": {"agree": 2, "disagree": 0}, "on_each_pair's_order": {"agree": 1, "disagree": 0}}, "all methods": {"on_each_member's_sign": {"agree": 2, "disagree": 0}, "on_each_pair's_order": {"agree": 1, "disagree": 0}}, "HSE06-D3(BJ) against r²SCAN+rVV10": {"on_each_member's_sign": {"agree": 2, "disagree": 0}, "on_each_pair's_order": {"agree": 1, "disagree": 0}, "mean_difference": 0.28, "mean_absolute_difference_as_percent_of_the_mean_size": 40.0, "mean_absolute_difference_in_changes_between_members_as_percent_of_their_mean_size": 12.0}, "rev-vdW-DF2 against r²SCAN+rVV10": {"on_each_member's_sign": {"agree": 2, "disagree": 0}, "on_each_pair's_order": {"agree": 1, "disagree": 0}, "mean_difference": 0.04, "mean_absolute_difference_as_percent_of_the_mean_size": 5.7, "mean_absolute_difference_in_changes_between_members_as_percent_of_their_mean_size": 4.0}, "CCSD(T) on a cluster against r²SCAN+rVV10": {"on_each_member's_sign": {"agree": 2, "disagree": 0}, "on_each_pair's_order": {"agree": 1, "disagree": 0}, "mean_difference": 0.51, "mean_absolute_difference_as_percent_of_the_mean_size": 72.9, "mean_absolute_difference_in_changes_between_members_as_percent_of_their_mean_size": 4.0}, "RPBE against r²SCAN+rVV10": {"on_each_member's_sign": {"agree": 2, "disagree": 0}, "on_each_pair's_order": {"agree": 1, "disagree": 0}, "mean_difference": 0.8, "mean_absolute_difference_as_percent_of_the_mean_size": 114.3, "mean_absolute_difference_in_changes_between_members_as_percent_of_their_mean_size": 28.0}, "ωB97M-V on a cluster against r²SCAN+rVV10": {"on_each_member's_sign": {"agree": 2, "disagree": 0}, "on_each_pair's_order": {"agree": 1, "disagree": 0}, "mean_difference": 0.31, "mean_absolute_difference_as_percent_of_the_mean_size": 44.3, "mean_absolute_difference_in_changes_between_members_as_percent_of_their_mean_size": 8.0}}}, {"quantity": "the adsorption energy, in eV", "methods_and_checks": ["Plane-wave PAW DFT on slabs in VASP 6.6.1, with no zero-point terms. A learned potential proposed the structures, r²SCAN+rVV10 converged them, and any other method is a single point on those. Where 17 saddles from the same search were set against experiments, mostly for small molecules on silicon and metals, r²SCAN+rVV10's energy from the gas was off by 0.38 eV on average (70% of their mean size), and too low in 16. Against seven measured activation energies of eliminations from silanes, halodisilanes and germanes in the gas, r²SCAN+rVV10 with zero-point terms was off by 0.18 eV on average (8%), and missed our mark on the changes between like reactions (0.28 eV off, or about 100% of their mean size). On those molecules ωB97M-V (7%) and CCSD(T) (5%) met our marks. The highest step of one atom's removal didn't predict the measured activation energies of eight whole etches of Si and SiO₂, and missed our mark. Three of those, all by halogens or their atoms, had a stage for which no path to a stable product was found, and the other five were off by 0.8 eV on average (about 80%). These checks, and any counts of repeated searches, are from calculations in our DFT code, another code. The quickest 26 of 28 steps that were searched afresh in both codes had the same sort of outcome, though in one a search found only a part of the path. Their r²SCAN+rVV10 barriers and other energies differed by a mean 0.018 eV (under 2%), and by at most 0.05 eV but for two reaction energies (0.13 and 0.28 eV), whose searches probably found different products. The other 2 weren't compared. RPBE has no dispersion term, so can put a state that dispersion binds, as it does a large adsorbed molecule, far too high. The methods' agreement is therefore also counted without it. A value “on a cluster” is a hybrid's on the slab, corrected to the named method on a cluster that is cut from it, and so isn't independent of that hybrid's."], "members": [{"member": "α-cristobalite SiO₂(101) with 4.9 Cl per nm²; site 1; (*O)₃SiCl; bond to Cl", "r²SCAN+rVV10": -0.67, "CCSD(T) on a cluster": -0.43, "HSE06-D3(BJ)": -0.5, "rev-vdW-DF2": -0.54, "RPBE": 0.0, "ωB97M-V on a cluster": -0.48}, {"member": "β-Si₃N₄(0001) with 6.0 Cl and 6.0 NH per nm²; site 1; (*N)₂(*NH)SiCl; bond to Cl", "note": "Its own record lists a doubt.", "r²SCAN+rVV10": -0.61, "CCSD(T) on a cluster": -0.48, "HSE06-D3(BJ)": -0.52, "rev-vdW-DF2": -0.52, "RPBE": -0.15, "ωB97M-V on a cluster": -0.52}], "agreement": {"margin": 0.03, "all methods but CCSD(T) on a cluster and RPBE and ωB97M-V on a cluster": {"on_each_member's_sign": {"agree": 2, "disagree": 0}, "on_each_pair's_order": {"agree": 0, "disagree": 0, "too_close_to_tell": 1}}, "all methods": {"on_each_member's_sign": {"agree": 1, "disagree": 0, "too_close_to_tell": 1}, "on_each_pair's_order": {"agree": 0, "disagree": 1}}, "HSE06-D3(BJ) against r²SCAN+rVV10": {"on_each_member's_sign": {"agree": 2, "disagree": 0}, "on_each_pair's_order": {"agree": 0, "disagree": 0, "too_close_to_tell": 1}, "mean_difference": 0.13, "mean_absolute_difference_as_percent_of_the_mean_size": 20.3, "mean_absolute_difference_in_changes_between_members_as_percent_of_their_mean_size": 133.3}, "rev-vdW-DF2 against r²SCAN+rVV10": {"on_each_member's_sign": {"agree": 2, "disagree": 0}, "on_each_pair's_order": {"agree": 0, "disagree": 0, "too_close_to_tell": 1}, "mean_difference": 0.11, "mean_absolute_difference_as_percent_of_the_mean_size": 17.2, "mean_absolute_difference_in_changes_between_members_as_percent_of_their_mean_size": 66.7}, "CCSD(T) on a cluster against r²SCAN+rVV10": {"on_each_member's_sign": {"agree": 2, "disagree": 0}, "on_each_pair's_order": {"agree": 0, "disagree": 1}, "mean_difference": 0.185, "mean_absolute_difference_as_percent_of_the_mean_size": 28.9, "mean_absolute_difference_in_changes_between_members_as_percent_of_their_mean_size": 183.3}, "RPBE against r²SCAN+rVV10": {"on_each_member's_sign": {"agree": 1, "disagree": 0, "too_close_to_tell": 1}, "on_each_pair's_order": {"agree": 0, "disagree": 1}, "mean_difference": 0.565, "mean_absolute_difference_as_percent_of_the_mean_size": 88.3, "mean_absolute_difference_in_changes_between_members_as_percent_of_their_mean_size": 350.0}, "ωB97M-V on a cluster against r²SCAN+rVV10": {"on_each_member's_sign": {"agree": 2, "disagree": 0}, "on_each_pair's_order": {"agree": 0, "disagree": 1}, "mean_difference": 0.14, "mean_absolute_difference_as_percent_of_the_mean_size": 21.9, "mean_absolute_difference_in_changes_between_members_as_percent_of_their_mean_size": 166.7}}}, {"quantity": "the reaction energy, in eV", "methods_and_checks": ["Plane-wave PAW DFT on slabs in VASP 6.6.1, with no zero-point terms. A learned potential proposed the structures, r²SCAN+rVV10 converged them, and any other method is a single point on those. Where 17 saddles from the same search were set against experiments, mostly for small molecules on silicon and metals, r²SCAN+rVV10's energy from the gas was off by 0.38 eV on average (70% of their mean size), and too low in 16. Against seven measured activation energies of eliminations from silanes, halodisilanes and germanes in the gas, r²SCAN+rVV10 with zero-point terms was off by 0.18 eV on average (8%), and missed our mark on the changes between like reactions (0.28 eV off, or about 100% of their mean size). On those molecules ωB97M-V (7%) and CCSD(T) (5%) met our marks. The highest step of one atom's removal didn't predict the measured activation energies of eight whole etches of Si and SiO₂, and missed our mark. Three of those, all by halogens or their atoms, had a stage for which no path to a stable product was found, and the other five were off by 0.8 eV on average (about 80%). These checks, and any counts of repeated searches, are from calculations in our DFT code, another code. The quickest 26 of 28 steps that were searched afresh in both codes had the same sort of outcome, though in one a search found only a part of the path. Their r²SCAN+rVV10 barriers and other energies differed by a mean 0.018 eV (under 2%), and by at most 0.05 eV but for two reaction energies (0.13 and 0.28 eV), whose searches probably found different products. The other 2 weren't compared. RPBE has no dispersion term, so can put a state that dispersion binds, as it does a large adsorbed molecule, far too high. The methods' agreement is therefore also counted without it. A value “on a cluster” is a hybrid's on the slab, corrected to the named method on a cluster that is cut from it, and so isn't independent of that hybrid's."], "members": [{"member": "α-cristobalite SiO₂(101) with 4.9 Cl per nm²; site 1; (*O)₃SiCl; bond to Cl", "r²SCAN+rVV10": -0.55, "CCSD(T) on a cluster": -0.53, "HSE06-D3(BJ)": -0.42, "rev-vdW-DF2": -0.47, "RPBE": -0.58, "ωB97M-V on a cluster": -0.48}, {"member": "β-Si₃N₄(0001) with 6.0 Cl and 6.0 NH per nm²; site 1; (*N)₂(*NH)SiCl; bond to Cl", "note": "Its own record lists a doubt.", "r²SCAN+rVV10": -0.63, "CCSD(T) on a cluster": -0.57, "HSE06-D3(BJ)": -0.46, "rev-vdW-DF2": -0.54, "RPBE": -0.74, "ωB97M-V on a cluster": -0.54}], "agreement": {"margin": 0.03, "all methods but CCSD(T) on a cluster and RPBE and ωB97M-V on a cluster": {"on_each_member's_sign": {"agree": 2, "disagree": 0}, "on_each_pair's_order": {"agree": 1, "disagree": 0}}, "all methods": {"on_each_member's_sign": {"agree": 2, "disagree": 0}, "on_each_pair's_order": {"agree": 1, "disagree": 0}}, "HSE06-D3(BJ) against r²SCAN+rVV10": {"on_each_member's_sign": {"agree": 2, "disagree": 0}, "on_each_pair's_order": {"agree": 1, "disagree": 0}, "mean_difference": 0.15, "mean_absolute_difference_as_percent_of_the_mean_size": 25.4, "mean_absolute_difference_in_changes_between_members_as_percent_of_their_mean_size": 50.0}, "rev-vdW-DF2 against r²SCAN+rVV10": {"on_each_member's_sign": {"agree": 2, "disagree": 0}, "on_each_pair's_order": {"agree": 1, "disagree": 0}, "mean_difference": 0.085, "mean_absolute_difference_as_percent_of_the_mean_size": 14.4, "mean_absolute_difference_in_changes_between_members_as_percent_of_their_mean_size": 12.5}, "CCSD(T) on a cluster against r²SCAN+rVV10": {"on_each_member's_sign": {"agree": 2, "disagree": 0}, "on_each_pair's_order": {"agree": 1, "disagree": 0}, "mean_difference": 0.04, "mean_absolute_difference_as_percent_of_the_mean_size": 6.8, "mean_absolute_difference_in_changes_between_members_as_percent_of_their_mean_size": 50.0}, "RPBE against r²SCAN+rVV10": {"on_each_member's_sign": {"agree": 2, "disagree": 0}, "on_each_pair's_order": {"agree": 1, "disagree": 0}, "mean_difference": -0.07, "mean_absolute_difference_as_percent_of_the_mean_size": 11.9, "mean_absolute_difference_in_changes_between_members_as_percent_of_their_mean_size": 100.0}, "ωB97M-V on a cluster against r²SCAN+rVV10": {"on_each_member's_sign": {"agree": 2, "disagree": 0}, "on_each_pair's_order": {"agree": 1, "disagree": 0}, "mean_difference": 0.08, "mean_absolute_difference_as_percent_of_the_mean_size": 13.6, "mean_absolute_difference_in_changes_between_members_as_percent_of_their_mean_size": 25.0}}}]}